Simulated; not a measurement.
{"formula": "ZnNiVO(PO4)2", "space_group": "Pnma", "property": "refractive index and optical absorption", "method": {"name": "r²SCAN+U by independent particles, moved to HSE06's gap, without excitons, local fields, phonons or spin–orbit coupling", "program": "dft", "known_error": "We have no test on magnets, and in our tests on 54 other crystals with direct gaps over 1.2 eV, it missed the refractive index measured below the gap by 3% on average."}, "notes": ["In a magnet one shift for all transitions is crude, and those within an ion's own shell, which colour many such crystals, are missing.", "The onsets share the error of HSE06's gap. In our tests on 44 magnetic insulators of 3d metals, HSE06 missed the measured gap, mostly an edge of absorption, by 0.7 eV on average, and was usually too wide.", "The remaining notes are on the crystal's structure and ground state.", "In our tests on oxides, the gap in r²SCAN with a U missed measured ones by 0.5 eV on average, and was about as often too wide as too narrow.", "r²SCAN+U can choose the wrong magnetic order, or give one to a crystal that really has none."], "structure": {"cell": {"a": 13.941, "b": 6.179, "c": 7.365}, "sites": [["Zn", "4c", 0.2196, 0.25, 0.0682], ["Ni", "4a", 0, 0, 0], ["V", "4c", 0.1172, 0.25, 0.6486], ["P", "4c", 0.3063, 0.25, 0.6246], ["P", "4c", 0.4304, 0.25, 0.1456], ["O", "4c", 0.0111, 0.25, 0.4903], ["O", "4c", 0.0592, 0.25, 0.8514], ["O", "4c", 0.2296, 0.25, 0.4747], ["O", "4c", 0.2438, 0.25, 0.8004], ["O", "4c", 0.472, 0.25, 0.3371], ["O", "8d", 0.1396, 0.5602, 0.6209], ["O", "8d", 0.1359, 0.5361, 0.1161]], "relaxed_in": "r²SCAN+U (U = 2.4 eV on Ni and 1 eV on V)", "starting_structure": "a calculated one from the Materials Project"}, "values": {"refractive_index_at_long_wavelengths": 1.82, "electronic_permittivity": 3.32, "refractive_index_at_589_nm": 1.86, "refractive_index_at_589_nm_by_polarisation": {"along a": 1.86, "along b": 1.81, "along c": 1.89}, "birefringence_at_long_wavelengths": 0.066, "birefringence_at_589_nm": 0.079, "abbe_number": 33, "onset_of_direct_absorption_at_1_per_μm_eV": 3.63, "onset_above_band_gap_eV": 0.14, "onset_of_direct_absorption_at_10_per_μm_eV": 4.76, "direct_absorption_at_589_nm_per_μm": 0, "efficiency_of_an_ideal_solar_cell_0.5_μm_thick_by_direct_absorption_percent": 0.3}, "ground_state": {"method": "r²SCAN+U", "program": "dft", "energy_above_hull_meV_per_atom": 38, "magnetic_order": "antiferromagnetic"}, "notes_on_the_results": {"notes": ["Every transition is moved up by 1.67 eV, which makes the least direct gap 3.63 eV, as in HSE06. The band gap in HSE06 is 3.49 eV, and without phonons nothing is absorbed between the two.", "The transition across r²SCAN+U's least direct gap is forbidden or nearly so: its Kane energy 2|p|²/m is under 0.01 eV. No transition at that point up to 3.0 eV higher has a mean Kane energy of 1 eV.", "Up to 11 eV, the mean ε₂, smoothed by 0.1 eV, has peaks of 1.8 at 5.0 eV, 1.6 at 5.8 eV and 2.9 at 8.7 eV."]}, "run_times": {"this_property": ["HSE06 single point with band energies (112 atoms, 4 k-points, bands at 3 k-points, spin-polarised): 8.5 min on 32 vCPUs (Intel Xeon).", "r²SCAN+U single point with independent-particle optics (112 atoms, 32 k-points, 799 bands, k·p interpolation between the k-points, spin-polarised): 7.0 min on 16 vCPUs (AMD EPYC).", "r²SCAN+U single point with independent-particle optics (112 atoms, 32 k-points, 1 k-point for the optics, 228 empty bands, spin-polarised): 30 min on 16 vCPUs (Intel Xeon).", "Together these used 14 vCPU-hours."]}}